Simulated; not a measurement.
{"formula": "Pb2PaMoO6", "space_group": "C2/m", "property": "relaxed structure and formation energy", "method": {"name": "r²SCAN+U (U = 2.7 eV on Mo)", "program": "our DFT code", "known_error": "On oxides and halides with a U in our tests, it missed measured formation enthalpies by 0.03 eV per atom and volumes by 1% on average."}, "notes": ["The values with spin–orbit coupling rest on a further run, with no atom moved and the spins started along c. All the others leave it out. With Pa to Cm we haven't tested the coupling's effect on the formation energy against measurement, and it can differ much between functionals and between programs.", "The hull is built from a list of measured and predicted phases of these elements, in the same method. Most of those were relaxed by a learned potential and then loosely by DFT, which in a few left the potential's cell as it was.", "The energies of the metals with a U, and of O₂, F₂ and Cl₂, each have a shift that is fitted to measured formation enthalpies.", "A label such as O1 counts that element's sites, in the structure's order.", "The formation energy is relative to fcc Pb, tetragonal Pa, Mo's fitted energy and O₂'s fitted energy.", "Our list of phases has no other structure of this formula, so none was compared.", "Few compounds of Pa have been made, so a missing competing phase is likelier than usual.", "In r²SCAN+U, our DFT code puts Mo₂O₃, of which our lists have no measured sample, 0.2 eV per Mo below a mixture of Mo and MoO₂, with the metal at its fitted energy. VASP, whose U acts on other orbitals, puts it 0.1 eV above. So the energy of a reaction in which trivalent Mo changes its valence is unsure by a few tenths of an eV per Mo, which can bear on the energy above the hull. The U also works against Mo–Mo bonds, and removes the pairs of MoO₂'s measured structure.", "Protactinium has no stable isotope, so this crystal is radioactive.", "Its gap is called direct or indirect in the zone of the magnetic cell, which is twice as large as the crystal's primitive cell and folds its bands.", "Its two gaps alone don't show whether spin–orbit coupling has inverted the bands.", "The gap in r²SCAN+U may be too narrow, but a U on Mo or W can also open a gap in a crystal that is really a metal.", "r²SCAN+U can choose the wrong magnetic order, or give one to a crystal that really has none."], "structure": {"cell": {"a": 10.164, "b": 5.921, "c": 6.115, "beta": 125.61}, "sites": [["Pb", "4i", 0.2454, 0, 0.7087], ["Pa", "2a", 0, 0, 0], ["Mo", "2d", 0, 0.5, 0.5], ["O", "4i", 0.2497, 0, 0.1717], ["O", "8j", 0.0576, 0.2547, 0.3113]], "relaxed_in": "r²SCAN+U (U = 2.7 eV on Mo)", "before_relaxation": {"source": "a calculated one from the Alexandria database", "space_group": "C2/m", "cell": {"a": 10.292, "b": 6.004, "c": 6.14, "beta": 125.56}, "sites": [["Pb", "4i", 0.2463, 0, 0.7127], ["Pa", "2a", 0, 0, 0], ["Mo", "2d", 0, 0.5, 0.5], ["O", "4i", 0.2483, 0, 0.1658], ["O", "8j", 0.0566, 0.2532, 0.3083]]}}, "values": {"formation_energy_eV_per_atom": -2.377, "energy_above_hull_meV_per_atom": 39, "band_gap_eV": 1.2, "gap_is_direct": true, "least_direct_gap_eV": 1.2, "density_g_per_cm3": 9.3, "volume_Å3_per_atom": 14.96, "magnetic_order": "antiferromagnetic", "kind_of_order_is_decided_in_this_method": true, "net_moment_μB_per_formula_unit": 0.0, "formation_energy_with_spin_orbit_eV_per_atom": -2.325, "band_gap_with_spin_orbit_eV": 0.95, "dimensions_of_bonding": 3, "is_polar": false, "nearest_neighbours_Å": {"Pa–O": 2.11, "Mo–O": 2.13, "Pb–O": 2.53}, "neighbours": {"Pb": "5 O (4 at 2.53 and 1 at 2.81 Å) [2 more O at 3.04 Å]", "Pa": "6 O (2 at 2.11 and 4 at 2.22 Å) [PaO₆ octahedron, angles 85 to 95°]", "Mo": "6 O (2 at 2.13 and 4 at 2.14 Å) [MoO₆ octahedron, angles 86 to 94°]", "O1": "1 Pa at 2.11 Å, 1 Mo at 2.13 Å and 1 Pb at 2.81 Å", "O2": "1 Mo at 2.14 Å, 1 Pa at 2.22 Å and 2 Pb at 2.53 Å"}, "shortest_distances_of_other_pairs_Å": {"Pb–Mo": 3.49, "Pb–Pa": 3.52, "Pb–Pb": 3.95}, "lowest_mixture_of_other_formulas": [{"formula": "PbPa2O6", "space_group": "P-3m1", "share_of_atoms": 0.45, "formation_energy_eV_per_atom": -3.414, "structure_is_by_analogy": true}, {"formula": "MoO2", "space_group": "P4_2/mnm", "share_of_atoms": 0.3, "formation_energy_eV_per_atom": -2.052, "structure_is_from": "the Materials Project"}, {"formula": "PbO", "space_group": "P4/nmm", "share_of_atoms": 0.2, "formation_energy_eV_per_atom": -1.322, "structure_is_from": "the Materials Project"}, {"formula": "Pb", "share_of_atoms": 0.05}], "energy_above_that_mixture_meV_per_atom": 39}, "notes_on_the_results": {"notes": ["DFT reaches this structure both by itself and after a learned potential has taken the relaxation's first steps. No distortion of lower symmetry was looked for, except any that an order of spins or orbitals brings, so the crystal may be unstable against one.", "Through its 5 O, Pb shares edges with 2 Pb, 1 Pa and 1 Mo, and corners with 3 Pa and 3 Mo. Through its 6 O, Pa shares edges with 2 Pb, and corners with 6 Pb and 6 Mo. Through its 6 O, Mo shares edges with 2 Pb, and corners with 6 Pb and 6 Pa.", "Occupations of the d shells' natural orbitals, out of 1 for each spin, with U = 2.7 eV on Mo: Mo, majority 0.98 × 2, 0.97, 0.30, 0.29 and minority 0.26, 0.25, 0.10 × 2, 0.09."]}, "run_times": {"relaxation_and_ground_state": ["The learned potential PET-MAD, first guess at the structure, which DFT may not use (10 atoms): 10 s on 4 vCPUs (Intel Xeon).", "Our DFT code, r²SCAN+U single point, 9 runs: from 10 s (10 atoms, 4×4×4 k-mesh, spin-polarised, light settings) to 33 s (10 atoms, 4×4×4 k-mesh, spin-polarised) on 4 vCPUs, summing to 3.3 min.", "Our DFT code, r²SCAN+U single point, 5 runs (spin-polarised): from 6 s (20 atoms, 32 k-points, light settings) to 30 s (10 atoms, 300 k-points) on 16 vCPUs, summing to 84 s.", "Our DFT code, r²SCAN+U search for the lowest filling of the orbitals (10 atoms, 16 k-points, spin-polarised, light settings): 27 s on 4 vCPUs (AMD EPYC).", "Our DFT code, r²SCAN+U relaxation, 2 runs (10 atoms, spin-polarised): 23 s (48 k-points, 6 steps) and 3.3 min (300 k-points, 13 steps) on 16 vCPUs (Intel Xeon).", "Our DFT code, r²SCAN+U single point with band energies, 3 runs (20 atoms, spin-polarised): from 25 s (24 k-points, bands at 13 k-points) to 1.9 min (150 k-points, bands at 131 k-points) on 16 vCPUs (Intel Xeon), summing to 3.5 min.", "Our DFT code, r²SCAN+U+SOC single point with band energies, 2 runs (20 atoms, 24 k-points): 2.9 min (bands at 13 k-points) and 18 min (with a search for the band edges over many further k-points) on 16 vCPUs (Intel Xeon).", "Together these used 8.2 vCPU-hours."]}}